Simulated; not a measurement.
{"property": "capture of carriers at a defect's level", "host": "4H-SiC", "formula": "SiC", "space_group": "P6_3mc", "defect": "an interstitial Si", "symbol": "Si_i", "level": "(+1/0)", "series": ["Capture at the levels of Si_i in 4H-SiC", "Capture at the (+1/0) level of Si_i in 4H-SiC, alone and with a neighbouring defect", "Capture at the (+1/0) level of interstitials in 4H-SiC", "Capture at the (+1/0) level of interstitial Si, in several hosts"], "method": "Every value is calculated by DFT, and not measured, in our plane-wave PAW DFT code. Each is under its method's name: the screened hybrid HSE06; DD-r²SCAN, which is r²SCAN with a share of 1/ε∞ = 0.151 of unscreened exact exchange; the middle-range hybrid HISS; or plain r²SCAN, whose gap is too narrow. The cell has 160 sites, on r²SCAN's lattice, with a shifted 2×2×2 k-mesh and smooth cutoffs centred on 390 eV (HSE06, DD-r²SCAN, HISS and r²SCAN). Each charge's start came from a search of many sites, shapes and spins in r²SCAN and HSE06. HSE06 relaxed those starts. To find two states that a downhill path joins, one charge's structure is then given the other charge and relaxed. Each method relaxed both states at those spins, and followed each along the line through the minima, with closed shells kept unpolarised. Lower electronic states were searched for at both minima's structures, and not at the other points. The points take a looser SCF tolerance than the default, which moved a test's energy by under 0.2 meV. Where the carrier leaves its orbital on the defect, the difference of the two curves is extended as a straight line. Levels have Kumagai and Oba's correction (Phys. Rev. B 89, 195205), and count from that method's own band edges. The ions beyond the cell are added, as a second vibration that a point charge displaces, to the relaxation energies, Huang–Rhys factors, light, barriers and cross-sections. Cross-sections follow Alkauskas, Yan and Van de Walle (Phys. Rev. B 90, 075202), on each method's anharmonic curves. All take HSE06's electron–phonon coupling with the bands within 26 meV of the edge, uncorrected for the cell's charge, and a point charge's Sommerfeld factor at HSE06's harmonic mean mass. That analysis is by our own code. There is no spin–orbit coupling, dispersion term, vibrational entropy or narrowing of the gap by vibrations.", "lab_check": {"result": "This kind missed most of the marks that were set before it was compared with measurements. Only its levels passed. The figures are HSE06's, mostly for Si, Ge and GaN, and no gate oxide or silicon nitride was checked.", "levels": "Passed in HSE06 and DD-r²SCAN, and missed in the other two. 55 of 57 were found, and missed by 0.13 eV on average (10% of the gap), and by up to 0.67. DD-r²SCAN's missed by 0.13, HISS's by 0.18 and r²SCAN's by 0.28. Differences within a host missed by 0.14 eV, which is 90% of their mean size, though those over 0.2 eV had the right sign in 93% of pairs. The only three in oxides (Ga₂O₃ and ZnO) were all about 0.4 eV too shallow (34 to 71% of their depth). HSE06's gaps of GaN and AlN are 8% too narrow, and the other hybrids' 5 to 16% too wide. Oxides' gaps may be further off.", "relaxation_energies": "Missed. 20 were too large by 0.17 eV on average (53% of the measured mean), as an offset and not a factor, and the other hybrids' were larger still. In GaN about 0.07 eV of that comes from how the measured ones are defined. Changes within a host were good to 28%, and those over 0.1 eV had the right sign in 96% of pairs. Ten phonon energies were 37% too low, largely as they leave out the ions beyond the cell.", "light": "Missed. All 16 energies were too low, by 0.45 eV on average (17%; DD-r²SCAN's missed by 12% and HISS's by 11%) and by up to 1.3 in ZnO, though changes over 0.2 eV within a host all had the right sign. Ten widths in GaN were within 11% on average, but their order was unreliable.", "cross_sections": "Missed badly. 30 of 44 got a value. The 16 that release under three times their relaxation energy were off by a median factor of 10, and by up to 10⁵. The other 14 were off by a median factor of about 6,000, and by up to 10¹⁰ or more, nearly all too low, as were all 7 at attractive centres.", "barriers": "Missed. The cross-sections' own had a value for only 11, which missed by 0.02 eV on average, or as much as their size. Of the 16 classical barriers on the curves, 8 were under 0.1 eV, and the rest were 0.12 to 2.3 eV. So a high barrier or a small cross-section here doesn't show that the real capture is slow."}, "known_error": "A random sample, of 69 levels of 25 defects, was repeated in HSE06 in a cell about twice as large, at one k-point. In gaps over 2 eV the levels moved by 0.3% of the gap on average, the relaxation energies by 1.5% of their mean and the barriers by 5% of theirs. In narrower gaps those were 1.3%, 7% and 27%, the last mostly in a few cases. Cross-sections typically moved under twofold, but at worst by over 10⁵ (in Ge). By the later, fuller set of those repeats, about one in nine distances between the minima, and one in seven Huang–Rhys factors, moved by 10% or more. Searching 26 crossings in all coordinates changed their barriers by about 20% of their mean, and lowered 5 by over 0.1 eV. In a small cell, VASP's HSE06 repeated 172 sums of the two relaxation energies to 0.3% of their mean in the wider gaps, and to 0.5% in the narrower. In one more it ended in another electronic state, and was 55% higher. A barrier that rests on an extended curve is rough. Searching 47 defects again, with three times the random moves, found a state that was over 0.1 eV lower at 5 of their 154 stable charges (3%), all in oxides.", "definitions": "Q is the mass-weighted distance along the straight line from the higher charge's minimum (x = 0) to the lower's (x = 1). A charge's relaxation energy is its energy at the other's structure above its own minimum. Its phonon energy is from the cell's curvature along Q about that minimum, and its Huang–Rhys factor counts the phonons in its relaxation. A barrier on the curves is the least classical energy at which the two states meet, with the carrier at its band's edge. Tunnelling or a crossing off the line can make a real activation energy far lower, and a repulsive centre's field adds to it. Marcus's is (released − λ)²/4λ, for the mean relaxation energy λ, where the two are within twofold. A capture is inverted if it releases more than the final charge's relaxation energy. Light's energies are vertical ones, between the level and that band's edge. They're given where they lie in the gap and both charges keep the carrier on the defect, and don't show that it glows. A width is at half height, for a Gaussian. It takes one vibration along the line for all those in the cell, and so is narrower than they would give wherever soft and stiff ones both take part. A cross-section is for direct capture by many phonons alone, into one final structure, and is the coefficient over √(3kT/m), with the density-of-states mass. It leaves out capture through excited or hydrogen-like states, other vibrations, Auger capture and light, so a real one can be far larger. The carrier is taken to be in its band, though many oxides trap holes by themselves. A host's atom between the sites, with an empty site beside it, has sometimes just swung aside by about 1 Å, with its bonds whole. A small v is a vacancy.", "notes_with_values_in_HSE06_unless_they_name_another_method": ["Some of these results are doubtful; see the notes after them."], "band_gap_eV": {"HSE06": 3.14, "DD-r²SCAN": 3.5, "HISS": 3.68, "r²SCAN": 2.61}, "level_above_valence_band_eV": {"HSE06": 1.83, "DD-r²SCAN": 2.0, "HISS": 2.16, "r²SCAN": 1.46}, "distance_between_the_minima_u½Å": {"HSE06": 0.89, "DD-r²SCAN": 0.89, "HISS": 0.89, "r²SCAN": 0.89}, "longest_move_of_an_atom_Å": {"HSE06": 0.07, "DD-r²SCAN": 0.07, "HISS": 0.07, "r²SCAN": 0.07}, "part_of_each_relaxation_energy_from_ions_beyond_the_cell_eV": 0.09, "states": [{"charge": 1, "net_spin_μB": 1, "structure_in_HSE06": "One Si lies between the sites, with 3 C at 1.77 to 2.06 Å and 5 Si at 2.17 to 2.54 Å. Of the host's other atoms, these have drawn together: Si–Si from 3.08 to 2.52 Å, Si–Si from 3.08 to 2.52 Å and Si–Si from 3.08 to 2.38 Å. Of the host's other atoms, these have drawn apart: Si–C from 1.90 to 3.08 Å.", "relaxation_energy_eV": {"HSE06": 0.42, "DD-r²SCAN": 0.44, "HISS": 0.47, "r²SCAN": 0.4}, "phonon_energy_meV": {"HSE06": 58, "DD-r²SCAN": 60, "HISS": 63, "r²SCAN": 58}, "Huang_Rhys_factor": {"HSE06": 6.3, "DD-r²SCAN": 6.5, "HISS": 6.8, "r²SCAN": 6.1}}, {"charge": 0, "net_spin_μB": 0, "structure_in_HSE06": "One Si lies between the sites, with 3 C at 1.78 to 1.97 Å and 4 Si at 2.15 to 2.41 Å. One Si lies between the sites, with 3 C at 1.77 to 2.04 Å and 5 Si at 2.15 to 2.56 Å. A 4-fold site of Si is empty, 1.06 Å from the Si and 1.26 Å from the Si. Those two atoms are 2.15 Å apart.", "relaxation_energy_eV": {"HSE06": 0.4, "DD-r²SCAN": 0.42, "HISS": 0.45, "r²SCAN": 0.39}, "phonon_energy_meV": {"HSE06": 59, "DD-r²SCAN": 61, "HISS": 63, "r²SCAN": 59}, "Huang_Rhys_factor": {"HSE06": 6.0, "DD-r²SCAN": 6.2, "HISS": 6.4, "r²SCAN": 5.8}}], "electron_capture": {"reaction": "Si_i(+1) + e⁻ → Si_i(0)", "centre": "attractive", "energy_released_eV": {"HSE06": 1.31, "DD-r²SCAN": 1.51, "HISS": 1.52, "r²SCAN": 1.15}, "Marcus's_barrier_eV": {"HSE06": 0.5, "DD-r²SCAN": 0.67, "HISS": 0.61, "r²SCAN": 0.37}, "emitted_light_eV": {"HSE06": 0.91, "DD-r²SCAN": 1.08, "HISS": 1.07, "r²SCAN": 0.76}, "its_width_at_0_K_eV": {"HSE06": 0.39, "DD-r²SCAN": 0.4, "HISS": 0.41, "r²SCAN": 0.38}, "absorbed_light_that_frees_the_carrier_eV": {"HSE06": 1.72, "DD-r²SCAN": 1.94, "HISS": 1.99, "r²SCAN": 1.55}, "doubts_on_the_cross_section": "In HSE06 the capture releases over three times its relaxation energy, where one vibration gives far too little, and other routes usually take over. An attractive centre often captures much faster through its hydrogen-like states.", "direct_multiphonon_cross_section_at_300_K_cm²": {"HSE06": 5.7e-18, "DD-r²SCAN": 4.5e-19, "HISS": 8.3e-19, "r²SCAN": 4.2e-17}, "its_range_among_the_hybrids_in_decades": 1.1, "in_HSE06": {"coupling_eV_per_u½Å": 0.035, "coupling_taken_at": "Si_i(0)", "Sommerfeld_factor_at_300_K": 9.5, "coefficient_at_300_K_cm³_per_s": 1.1e-10, "cross_section_cm²": {"150 K": 7.2e-18, "450 K": 7.9e-18}, "its_activation_energy_near_300_K_eV": 0.01}}, "hole_capture": {"reaction": "Si_i(0) + h⁺ → Si_i(+1)", "centre": "neutral", "energy_released_eV": {"HSE06": 1.83, "DD-r²SCAN": 2.0, "HISS": 2.16, "r²SCAN": 1.46}, "barrier_rests_on_an_extended_curve_in": "HSE06, DD-r²SCAN, HISS and r²SCAN", "Marcus's_barrier_eV": {"HSE06": 1.24, "DD-r²SCAN": 1.43, "HISS": 1.58, "r²SCAN": 0.72}, "emitted_light_eV": {"HSE06": 1.42, "DD-r²SCAN": 1.56, "HISS": 1.69, "r²SCAN": 1.06}, "its_width_at_0_K_eV": {"HSE06": 0.4, "DD-r²SCAN": 0.42, "HISS": 0.44, "r²SCAN": 0.38}, "absorbed_light_that_frees_the_carrier_eV": {"HSE06": 2.23, "DD-r²SCAN": 2.42, "HISS": 2.61, "r²SCAN": 1.84}, "doubts_on_the_cross_section": "In HSE06 the capture releases over three times its relaxation energy, where one vibration gives far too little, and other routes usually take over.", "direct_multiphonon_cross_section_at_300_K_cm²": {"HSE06": 3.6e-23, "DD-r²SCAN": 5.4e-24, "HISS": 1.4e-24, "r²SCAN": 6.7e-21}, "its_range_among_the_hybrids_in_decades": 1.4, "in_HSE06": {"coupling_eV_per_u½Å": 0.0082, "coupling_taken_at": "Si_i(+1)", "Sommerfeld_factor_at_300_K": 1.0, "coefficient_at_300_K_cm³_per_s": 3.3e-16, "cross_section_cm²": {"150 K": 2.4e-23, "450 K": 9.9e-23}, "its_activation_energy_near_300_K_eV": 0.04}}, "agreement_between_methods": {"the_level_lies": {"in the gap's upper half": "HSE06, DD-r²SCAN, HISS and r²SCAN"}, "the_lower_barrier_on_the_curves_is": {"the electron's": "HSE06, DD-r²SCAN, HISS and r²SCAN"}, "the_electron's_capture_is": {"inverted": "HSE06, DD-r²SCAN, HISS and r²SCAN"}, "the_hole's_capture_is": {"inverted": "HSE06, DD-r²SCAN, HISS and r²SCAN"}, "range_of_λ_among_the_hybrids_as_percent_of_its_mean": 12}, "atoms_in_HSE06": {"orbital_that_takes_the_carrier": "By Löwdin's projections at x = 0.5 and one k-point, which can make like atoms differ, it has 38% on Si2 (mostly p), and 10% on the half of the atoms that is furthest from the defect.", "bonds_and_near_distances_that_change_most_Å_from_+1_to_0": ["Si2–Si6 2.517 → 2.403", "Si5–Si2 2.521 → 2.408", "Si2–Si7 2.380 → 2.317", "Si5–C4 1.867 → 1.911", "C5–Si6 1.866 → 1.909", "Si2–C2 1.930 → 1.972"], "columns": "atom | place at x = 0, in Å from the defect's middle | move to x = 1, in Å | moments at x = 0 and 1, in μB", "nearest_atoms": ["Si1 | 0.00 0.00 0.00 | 0.00 0.07 -0.03 | 0.03 0.00", "C1 | 0.00 1.08 1.40 | 0.00 0.00 0.03 | 0.02 0.00", "C2 | -1.52 0.25 -1.35 | -0.03 -0.02 0.02 | 0.04 0.00", "C3 | 1.53 0.26 -1.35 | 0.03 -0.02 0.02 | 0.04 0.00", "Si3 | 1.51 -1.60 -0.69 | 0.00 0.01 0.01 | 0.01 0.00", "Si4 | -1.51 -1.61 -0.69 | 0.00 0.01 0.01 | 0.01 0.00", "Si5 | -1.53 0.24 -3.30 | 0.05 0.04 0.03 | 0.06 0.00", "Si6 | 1.53 0.25 -3.30 | -0.05 0.03 0.03 | 0.06 0.00", "Si7 | 0.00 3.04 -3.38 | 0.00 -0.03 0.01 | 0.05 0.00", "C4 | -3.08 -0.65 -3.85 | 0.02 0.01 0.00 | 0.02 0.00", "C5 | 3.08 -0.64 -3.85 | -0.02 0.01 0.00 | 0.02 0.00"]}, "curves_in_HSE06": {"columns": "x | Q in u½Å | the cell's energy in eV above its own minimum, of Si_i(+1) | of Si_i(0). Brackets mark a point that the curve leaves out, as one charge's electrons are changing their state there or before it, and a dash one that wasn't obtained.", "points": ["-2.93 | -2.61 | 2.594 | (3.995)", "-2.12 | -1.89 | 1.393 | 2.659", "-1.37 | -1.22 | 0.593 | 1.605", "-0.65 | -0.58 | 0.137 | 0.816", "0.00 | 0.00 | 0.000 | 0.313", "0.25 | 0.22 | 0.020 | 0.179", "0.50 | 0.45 | 0.082 | 0.081", "0.75 | 0.67 | 0.184 | 0.021", "1.00 | 0.89 | 0.327 | 0.000", "1.65 | 1.47 | (0.659) | 0.151", "2.29 | 2.04 | – | 0.617", "2.91 | 2.60 | – | 1.417", "3.55 | 3.16 | – | 2.618"]}, "host_crystal": {"primitive_cell_Å": ["3.0779 0.0000 0.0000", "-1.5390 2.6655 0.0000", "0.0000 0.0000 10.0772"], "supercell_matrix": [[0, 4, 0], [2, -1, -1], [-5, -2, 0]], "nearest_image_Å": 12.3, "means_over_directions_in_r²SCAN": {"optical_permittivity": 6.64, "static_permittivity": 10.0, "mean_longitudinal_optical_phonon_meV": 121}, "masses_of_one_band_and_valley_in_HSE06": {"electron": {"density_of_states": 0.35, "harmonic_mean": 0.34}, "hole": {"density_of_states": 1.6, "harmonic_mean": 0.68}}}, "notes_on_the_results": {"notes_with_values_in_HSE06_unless_they_name_another_method": ["Si_i(+1) has a lower state in which a carrier is spread over the cell, which isn't counted.", "Si_i(+1) is never the lowest charge (a negative U), by at least 0.51 eV: +2 and 0 are equal at 2.34 eV from the valence band's edge."]}, "run_times": ["HSE06 relaxation and search for lower electronic states in our DFT code, 3 runs (161 atoms): 20 to 29 s each on one H200.", "HSE06 in our DFT code: both charges' relaxations, the points of both curves, and the searches for lower electronic states (161 atoms): 148 s on one H200.", "HSE06 relaxation of the perfect supercell, and band edges in the primitive cell, in our DFT code (160 atoms): 12 s on one H200.", "HSE06 electron–phonon couplings with the band edges in our DFT code (161 atoms): 99 s on one H200.", "DD-r²SCAN in our DFT code: both charges' relaxations, the points of both curves, and the searches for lower electronic states (161 atoms): 194 s on one H200.", "DD-r²SCAN relaxation of the perfect supercell, and band edges in the primitive cell, in our DFT code (160 atoms): 15 s on one H100.", "HISS in our DFT code: both charges' relaxations, the points of both curves, and the searches for lower electronic states (161 atoms): 159 s on one H200.", "HISS relaxation of the perfect supercell, and band edges in the primitive cell, in our DFT code (160 atoms): 33 s on one H200.", "r²SCAN in our DFT code: both charges' relaxations, the points of both curves, and the searches for lower electronic states (161 atoms): 797 s on 32 vCPUs (Intel Xeon).", "r²SCAN relaxation of the perfect supercell, and band edges in the primitive cell, in our DFT code (160 atoms): 17 s on 32 vCPUs (AMD EPYC)."]}